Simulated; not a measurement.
{"series": "Responses to fields and strains: Fluorite oxides with 2 Y on cation sites and 1 anion vacancy, in a cell of 32 formula units, stress-free", "what_changes": "the host", "about": "These values are gathered from the members' own records, and the series may have further members that aren't given here. A pair of members is compared in the methods that have both. The methods disagree on it if two put it in opposite orders, each by more than any stated margin, and it's otherwise too close to tell if one is within that margin. Signs are counted likewise. A percentage is null where the mean size is within the margin. Agreement between methods doesn't show that they're right.", "quantities": [{"quantity": "the polar phase's mean static permittivity", "methods_and_checks": ["DFT, for one domain at 0 K, from structures that the learned potential PET-MAD proposed. Each functional has its own relaxations. Against measurements, the static permittivity of stress-free cells in r²SCAN+rVV10 had errors of −31 to +145% (8 values) in HfO2 and its alloys and −11 to +27% (6 values) in ZrO2 and its alloys."], "members": [{"member": "Hf0.5Zr0.5O2", "r²SCAN+rVV10": 22.9, "r²SCAN": 23.6, "PBEsol": 24.2, "LDA": 22.8, "HSE06": 22.7}, {"member": "HfO2", "r²SCAN+rVV10": 21.0, "r²SCAN": 21.7, "PBEsol": 22.3, "LDA": 21.2, "HSE06": 20.9}, {"member": "ZrO2", "r²SCAN+rVV10": 25.3, "r²SCAN": 26.0, "PBEsol": 26.5, "LDA": 25.0, "HSE06": 25.0}, {"member": "Hf0.25Zr0.75O2", "r²SCAN+rVV10": 24.1, "r²SCAN": 24.8, "PBEsol": 25.4, "LDA": 23.9, "HSE06": 23.9}], "agreement": {"margin": 0.2, "all methods": {"on_each_member's_sign": {"agree": 4, "disagree": 0}, "on_each_pair's_order": {"agree": 6, "disagree": 0}}, "r²SCAN against r²SCAN+rVV10": {"on_each_member's_sign": {"agree": 4, "disagree": 0}, "on_each_pair's_order": {"agree": 6, "disagree": 0}, "mean_difference": 0.7, "mean_absolute_difference_as_percent_of_the_mean_size": 3.0, "mean_absolute_difference_in_changes_between_members_as_percent_of_their_mean_size": 0.0}, "PBEsol against r²SCAN+rVV10": {"on_each_member's_sign": {"agree": 4, "disagree": 0}, "on_each_pair's_order": {"agree": 6, "disagree": 0}, "mean_difference": 1.27, "mean_absolute_difference_as_percent_of_the_mean_size": 5.5, "mean_absolute_difference_in_changes_between_members_as_percent_of_their_mean_size": 2.1}, "LDA against r²SCAN+rVV10": {"on_each_member's_sign": {"agree": 4, "disagree": 0}, "on_each_pair's_order": {"agree": 6, "disagree": 0}, "mean_difference": -0.1, "mean_absolute_difference_as_percent_of_the_mean_size": 0.9, "mean_absolute_difference_in_changes_between_members_as_percent_of_their_mean_size": 11.3}, "HSE06 against r²SCAN+rVV10": {"on_each_member's_sign": {"agree": 4, "disagree": 0}, "on_each_pair's_order": {"agree": 6, "disagree": 0}, "mean_difference": -0.2, "mean_absolute_difference_as_percent_of_the_mean_size": 0.9, "mean_absolute_difference_in_changes_between_members_as_percent_of_their_mean_size": 4.3}}}, {"quantity": "the polar phase's e33, in C/m²", "methods_and_checks": ["DFT, for one domain at 0 K, from structures that the learned potential PET-MAD proposed. Each functional has its own relaxations. Signs are for an axis along the polarisation, as counted from the fluorite structure. This quantity wasn't checked against measurements in HfO2 or ZrO2."], "members": [{"member": "Hf0.5Zr0.5O2", "r²SCAN+rVV10": -1.43, "r²SCAN": -1.25, "PBEsol": -1.32, "LDA": -1.52, "HSE06": -1.19}, {"member": "HfO2", "r²SCAN+rVV10": -1.34, "r²SCAN": -1.21, "PBEsol": -1.26, "LDA": -1.4, "HSE06": -1.2}, {"member": "ZrO2", "r²SCAN+rVV10": -1.52, "r²SCAN": -1.31, "PBEsol": -1.39, "LDA": -1.63, "HSE06": -1.2}, {"member": "Hf0.25Zr0.75O2", "r²SCAN+rVV10": -1.48, "r²SCAN": -1.28, "PBEsol": -1.36, "LDA": -1.58, "HSE06": -1.2}], "agreement": {"margin": 0.015, "all methods": {"on_each_member's_sign": {"agree": 4, "disagree": 0}, "on_each_pair's_order": {"agree": 0, "disagree": 0, "too_close_to_tell": 6}}, "r²SCAN against r²SCAN+rVV10": {"on_each_member's_sign": {"agree": 4, "disagree": 0}, "on_each_pair's_order": {"agree": 6, "disagree": 0}, "mean_difference": 0.18, "mean_absolute_difference_as_percent_of_the_mean_size": 12.5, "mean_absolute_difference_in_changes_between_members_as_percent_of_their_mean_size": 44.1}, "PBEsol against r²SCAN+rVV10": {"on_each_member's_sign": {"agree": 4, "disagree": 0}, "on_each_pair's_order": {"agree": 6, "disagree": 0}, "mean_difference": 0.11, "mean_absolute_difference_as_percent_of_the_mean_size": 7.6, "mean_absolute_difference_in_changes_between_members_as_percent_of_their_mean_size": 27.1}, "LDA against r²SCAN+rVV10": {"on_each_member's_sign": {"agree": 4, "disagree": 0}, "on_each_pair's_order": {"agree": 6, "disagree": 0}, "mean_difference": -0.09, "mean_absolute_difference_as_percent_of_the_mean_size": 6.2, "mean_absolute_difference_in_changes_between_members_as_percent_of_their_mean_size": 27.1}, "HSE06 against r²SCAN+rVV10": {"on_each_member's_sign": {"agree": 4, "disagree": 0}, "on_each_pair's_order": {"agree": 0, "disagree": 0, "too_close_to_tell": 6}, "mean_difference": 0.245, "mean_absolute_difference_as_percent_of_the_mean_size": 17.0, "mean_absolute_difference_in_changes_between_members_as_percent_of_their_mean_size": 98.3}}}, {"quantity": "the polar phase's d33 with its plane clamped, in pm/V", "methods_and_checks": ["DFT, for one domain at 0 K, from structures that the learned potential PET-MAD proposed. Each functional has its own relaxations. Signs are for an axis along the polarisation, as counted from the fluorite structure. This quantity wasn't checked against measurements in HfO2 or ZrO2."], "members": [{"member": "Hf0.5Zr0.5O2", "r²SCAN+rVV10": -3.8, "r²SCAN": -3.29, "PBEsol": -3.64, "LDA": -4.03, "HSE06": -3.03}, {"member": "HfO2", "r²SCAN+rVV10": -3.44, "r²SCAN": -3.09, "PBEsol": -3.36, "LDA": -3.6, "HSE06": -3.0}, {"member": "ZrO2", "r²SCAN+rVV10": -4.12, "r²SCAN": -3.52, "PBEsol": -3.9, "LDA": -4.4, "HSE06": -3.09}, {"member": "Hf0.25Zr0.75O2", "r²SCAN+rVV10": -3.99, "r²SCAN": -3.43, "PBEsol": -3.78, "LDA": -4.24, "HSE06": -3.08}], "agreement": {"margin": 0.05, "all methods": {"on_each_member's_sign": {"agree": 4, "disagree": 0}, "on_each_pair's_order": {"agree": 3, "disagree": 0, "too_close_to_tell": 3}}, "r²SCAN against r²SCAN+rVV10": {"on_each_member's_sign": {"agree": 4, "disagree": 0}, "on_each_pair's_order": {"agree": 6, "disagree": 0}, "mean_difference": 0.505, "mean_absolute_difference_as_percent_of_the_mean_size": 13.2, "mean_absolute_difference_in_changes_between_members_as_percent_of_their_mean_size": 35.9}, "PBEsol against r²SCAN+rVV10": {"on_each_member's_sign": {"agree": 4, "disagree": 0}, "on_each_pair's_order": {"agree": 6, "disagree": 0}, "mean_difference": 0.168, "mean_absolute_difference_as_percent_of_the_mean_size": 4.4, "mean_absolute_difference_in_changes_between_members_as_percent_of_their_mean_size": 21.1}, "LDA against r²SCAN+rVV10": {"on_each_member's_sign": {"agree": 4, "disagree": 0}, "on_each_pair's_order": {"agree": 6, "disagree": 0}, "mean_difference": -0.23, "mean_absolute_difference_as_percent_of_the_mean_size": 6.0, "mean_absolute_difference_in_changes_between_members_as_percent_of_their_mean_size": 17.0}, "HSE06 against r²SCAN+rVV10": {"on_each_member's_sign": {"agree": 4, "disagree": 0}, "on_each_pair's_order": {"agree": 3, "disagree": 0, "too_close_to_tell": 3}, "mean_difference": 0.788, "mean_absolute_difference_as_percent_of_the_mean_size": 20.5, "mean_absolute_difference_in_changes_between_members_as_percent_of_their_mean_size": 85.7}}}, {"quantity": "the tetragonal phase's mean static permittivity", "methods_and_checks": ["DFT, for one domain at 0 K, from structures that the learned potential PET-MAD proposed. Each functional has its own relaxations. Against measurements, the static permittivity of stress-free cells in r²SCAN+rVV10 had errors of −31 to +145% (8 values) in HfO2 and its alloys and −11 to +27% (6 values) in ZrO2 and its alloys."], "members": [{"member": "Hf0.5Zr0.5O2", "r²SCAN+rVV10": 46.2, "r²SCAN": 59.1, "PBEsol": 49.0, "LDA": 38.3, "HSE06": 50.1}, {"member": "HfO2", "note": "In r²SCAN and HSE06 the tetragonal cell has distorted with the cell's own period, and only 42 to 53% of the Hf and Zr that could have eight bonds keep them. That can halve its permittivity. The other methods are in a less distorted form. The tetragonal phase's ions don't respond linearly to fields of ±1 MV/cm in r²SCAN+rVV10, so its linear values may hold only for much smaller ones.", "r²SCAN+rVV10": 58.6, "r²SCAN": 31.0, "PBEsol": 59.4, "LDA": 42.0, "HSE06": 36.7}, {"member": "ZrO2", "r²SCAN+rVV10": 40.9, "r²SCAN": 46.6, "PBEsol": 43.3, "LDA": 35.7, "HSE06": 43.4}, {"member": "Hf0.25Zr0.75O2", "r²SCAN+rVV10": 45.1, "r²SCAN": 55.7, "PBEsol": 47.3, "LDA": 37.5, "HSE06": 47.9}], "agreement": {"margin": 0.4, "all methods": {"on_each_member's_sign": {"agree": 4, "disagree": 0}, "on_each_pair's_order": {"agree": 3, "disagree": 3}}, "r²SCAN against r²SCAN+rVV10": {"on_each_member's_sign": {"agree": 4, "disagree": 0}, "on_each_pair's_order": {"agree": 3, "disagree": 3}, "mean_difference": 0.4, "mean_absolute_difference_as_percent_of_the_mean_size": 29.8, "mean_absolute_difference_in_changes_between_members_as_percent_of_their_mean_size": 233.2}, "PBEsol against r²SCAN+rVV10": {"on_each_member's_sign": {"agree": 4, "disagree": 0}, "on_each_pair's_order": {"agree": 6, "disagree": 0}, "mean_difference": 2.05, "mean_absolute_difference_as_percent_of_the_mean_size": 4.3, "mean_absolute_difference_in_changes_between_members_as_percent_of_their_mean_size": 11.4}, "LDA against r²SCAN+rVV10": {"on_each_member's_sign": {"agree": 4, "disagree": 0}, "on_each_pair's_order": {"agree": 6, "disagree": 0}, "mean_difference": -9.33, "mean_absolute_difference_as_percent_of_the_mean_size": 19.5, "mean_absolute_difference_in_changes_between_members_as_percent_of_their_mean_size": 63.7}, "HSE06 against r²SCAN+rVV10": {"on_each_member's_sign": {"agree": 4, "disagree": 0}, "on_each_pair's_order": {"agree": 3, "disagree": 3}, "mean_difference": -3.18, "mean_absolute_difference_as_percent_of_the_mean_size": 16.3, "mean_absolute_difference_in_changes_between_members_as_percent_of_their_mean_size": 143.4}}}, {"quantity": "the monoclinic phase's mean static permittivity", "methods_and_checks": ["DFT, for one domain at 0 K, from structures that the learned potential PET-MAD proposed. Each functional has its own relaxations. Against measurements, the static permittivity of stress-free cells in r²SCAN+rVV10 had errors of −31 to +145% (8 values) in HfO2 and its alloys and −11 to +27% (6 values) in ZrO2 and its alloys."], "members": [{"member": "Hf0.5Zr0.5O2", "r²SCAN+rVV10": 18.1, "r²SCAN": 18.5, "PBEsol": 19.0, "LDA": 18.0, "HSE06": 17.8}, {"member": "HfO2", "r²SCAN+rVV10": 17.1, "r²SCAN": 17.5, "PBEsol": 18.1, "LDA": 17.3, "HSE06": 16.9}, {"member": "ZrO2", "r²SCAN+rVV10": 19.3, "r²SCAN": 19.7, "PBEsol": 20.2, "LDA": 19.0, "HSE06": 19.0}, {"member": "Hf0.25Zr0.75O2", "r²SCAN+rVV10": 18.7, "r²SCAN": 19.1, "PBEsol": 19.6, "LDA": 18.5, "HSE06": 18.4}], "agreement": {"margin": 0.2, "all methods": {"on_each_member's_sign": {"agree": 4, "disagree": 0}, "on_each_pair's_order": {"agree": 6, "disagree": 0}}, "r²SCAN against r²SCAN+rVV10": {"on_each_member's_sign": {"agree": 4, "disagree": 0}, "on_each_pair's_order": {"agree": 6, "disagree": 0}, "mean_difference": 0.4, "mean_absolute_difference_as_percent_of_the_mean_size": 2.2, "mean_absolute_difference_in_changes_between_members_as_percent_of_their_mean_size": 0.0}, "PBEsol against r²SCAN+rVV10": {"on_each_member's_sign": {"agree": 4, "disagree": 0}, "on_each_pair's_order": {"agree": 6, "disagree": 0}, "mean_difference": 0.925, "mean_absolute_difference_as_percent_of_the_mean_size": 5.1, "mean_absolute_difference_in_changes_between_members_as_percent_of_their_mean_size": 4.2}, "LDA against r²SCAN+rVV10": {"on_each_member's_sign": {"agree": 4, "disagree": 0}, "on_each_pair's_order": {"agree": 6, "disagree": 0}, "mean_difference": -0.1, "mean_absolute_difference_as_percent_of_the_mean_size": 1.1, "mean_absolute_difference_in_changes_between_members_as_percent_of_their_mean_size": 22.2}, "HSE06 against r²SCAN+rVV10": {"on_each_member's_sign": {"agree": 4, "disagree": 0}, "on_each_pair's_order": {"agree": 6, "disagree": 0}, "mean_difference": -0.275, "mean_absolute_difference_as_percent_of_the_mean_size": 1.5, "mean_absolute_difference_in_changes_between_members_as_percent_of_their_mean_size": 4.2}}}]}